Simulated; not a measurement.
{"formula": "RbNpVO6", "space_group": "C2", "property": "magnetic ground state among collinear orders", "method": {"name": "r²SCAN+U (U = 1 eV on Np and 1 eV on V)", "program": "dft", "known_error": "Our tests don't give its error for the magnetic order of a compound of Np or Pu, and it can choose the wrong order, or give one to a crystal that really has none."}, "notes": ["The moments are spins alone, and a site's is that within a sphere whose radius is about 0.4 of its atom's shortest bond.", "A label such as O2 counts that element's sites, in the structure's order.", "The values with spin–orbit coupling rest on a further run, with no atom moved and the spins started along c. All the others leave it out. A small change in an actinide's spin doesn't show that the coupling matters little.", "The moments on neptunium are the spins alone, without the orbital moment, which opposes the spin and is usually as large or larger. The real moments on neptunium, and their order, may be quite different, or they may vanish.", "With spin–orbit coupling a gap in r²SCAN+U is usually too narrow, so it needn't be nearer the real one than the gap without."], "caution": "Some of these results are doubtful; see the notes after them.", "values": {"magnetic_order": "ferromagnetic", "kind_of_order_is_decided_in_this_method": false, "net_moment_μB_per_formula_unit": 1.0, "magnetisation_T": 0.069, "site_moments_μB": {"Np": 0.81, "O2": -0.04}, "with_spin_orbit": {"sizes_of_spin_moments_μB": {"Np": 0.75}, "net_spin_moment_μB_per_formula_unit": 0.93}, "without_it_on_the_same_k_points": {"sizes_of_spin_moments_μB": {"Np": 0.81}, "net_spin_moment_μB_per_formula_unit": 1.0}, "list_of_orders": [{"order": "spins opposed in all of the Np–Np pairs at 5.06 Å and 1/3 at 6.08 Å", "energy_meV_per_magnetic_atom": -0.1}, {"order": "spins opposed in all of the Np–Np pairs at 5.06 Å and 2/3 at 6.08 Å", "energy_meV_per_magnetic_atom": 0.0}, {"order": "parallel spins", "energy_meV_per_magnetic_atom": 0}, {"order": "spins opposed in none of the Np–Np pairs at 5.06 Å and 1/3 at 6.08 Å", "energy_meV_per_magnetic_atom": 0.0}]}, "structure": {"cell": {"a": 5.059, "b": 11.057, "c": 6.083, "beta": 96.33}, "sites": [["Rb", "2a", 0, 0, 0], ["Np", "2b", 0, 0.7026, 0.5], ["V", "2b", 0, 0.4214, 0.5], ["O", "4c", 0.1416, 0.5243, 0.3414], ["O", "4c", 0.2468, 0.7035, 0.7314], ["O", "4c", 0.2479, 0.8406, 0.3498]], "relaxed_in": "r²SCAN+U (U = 1 eV on Np and 1 eV on V)", "starting_structure": "a calculated one from the Alexandria database"}, "ground_state": {"method": "r²SCAN+U", "program": "dft", "energy_above_hull_meV_per_atom": 0}, "notes_on_the_results": {"notes": ["By their coarse meshes of k-points, the list's energies can be several meV off.", "The lowest orders that were compared lie within 1 meV per magnetic atom of each other, so in this method the crystal would order only below about 10 K, if at all, unless other pairs of spins couple more strongly.", "The magnetic order is undecided, since the lowest states are too close to rank with confidence. One of them has opposed spins and no net moment, and the values are for another.", "This is the lowest state found from seven collinear starts. The list's distances and energies, per Np, are from rougher runs with fewer k-points, on the structure relaxed from parallel spins. With the full k-points, and relaxed only where that promised a gain, the best other state lies within 0.1 meV per Np of it. The gap depends on the order: in r²SCAN+U and on the same k-points, another state, with opposed spins and no net moment, has a gap that is 0.09 eV wider. The list leaves out further states, from +0.1 up.", "The electrons with a U may settle in several states, and this is the lowest that a search found in this cell."]}}